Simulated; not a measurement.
{"formula": "PdIn6Sn2", "space_group": "Amm2", "property": "band gap", "method": {"name": "HSE06, without phonons or spin–orbit coupling", "program": "dft", "known_error": "In our tests HSE06 closed several narrow gaps, of up to 0.3 eV, and an optical one of 0.75 eV. A zero can also be false where the real crystal has a lower symmetry."}, "notes": ["The remaining notes are on the crystal's structure and ground state.", "r²SCAN puts grey tin, the reference for Sn, about 0.1 eV per atom too far below white tin, the metal (against the real difference in Mehl et al., arXiv:2010.07168). So a metal's formation energy can be about 0.1 eV too high for each Sn atom, as our fit to measured intermetallics also finds, with a wide scatter. That changes its energy above the hull only where elemental Sn is a competing phase."], "values": {"band_gap_eV": 0.0, "band_gap_with_spin_orbit_eV": null}, "structure": {"cell": {"a": 4.172, "b": 14.881, "c": 7.223}, "sites": [["Pd", "2a", 0, 0, 0], ["In", "2a", 0, 0, 0.3944], ["In", "2b", 0.5, 0, 0.7217], ["In", "4d", 0, 0.1723, 0.8187], ["In", "4e", 0.5, 0.1108, 0.1268], ["Sn", "4e", 0.5, 0.19, 0.5035]], "relaxed_in": "r²SCAN", "starting_structure": "a calculated one from the Alexandria database"}, "ground_state": {"method": "r²SCAN", "program": "dft", "energy_above_hull_meV_per_atom": 61, "band_gap_eV": 0.0, "band_gap_with_spin_orbit_eV": 0.0, "magnetic_order": "none"}, "notes_on_the_results": {"notes": ["HSE06 with spin–orbit coupling wasn't run, since so plain a metal would have no gap with it either."]}, "run_times": {"this_property": ["HSE06 single point with band energies (9 atoms, 64 k-points, bands at 7 k-points): 41 s on 16 vCPUs (AMD EPYC)."]}}